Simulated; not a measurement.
{"formula": "Cs3ReCl2F6", "space_group": "C2/m", "property": "band gap", "method": {"name": "HSE06, without phonons or spin–orbit coupling", "program": "dft", "known_error": "In our one test on a magnet of a 4d or 5d metal HSE06's gap was about 2 eV wider than the measured one, and in 44 magnetic insulators of 3d metals it missed by 0.7 eV on average."}, "notes": ["Spin–orbit coupling, which is left out, may change this gap.", "Coordinates of k are in the reciprocal axes of the conventional cell.", "The remaining notes are on the crystal's structure and ground state.", "The magnetic orders were compared without spin–orbit coupling, which is strong on Re, and can change which is lowest.", "r²SCAN can choose the wrong magnetic order, or give one to a crystal that really has none."], "caution": "The crystal's structure or ground state is in some doubt; see the notes after the results.", "structure": {"cell": {"a": 15.005, "b": 8.602, "c": 4.73, "beta": 90.97}, "sites": [["Cs", "2a", 0, 0, 0], ["Cs", "4e", 0.25, 0.25, 1], ["Re", "2d", 0, 0.5, 0.5], ["Cl", "4i", 0.1645, 0, 0.5057], ["F", "4i", 0.3935, 0, 0.264], ["F", "8j", 0.05, 0.3449, 0.2726]], "relaxed_in": "r²SCAN", "starting_structure": "a calculated one from the Alexandria database"}, "values": {"band_gap_eV": 2.0, "gap_type": "direct", "valence_top_at": "zone-boundary point k = (1, 0, 0)", "conduction_bottom_at": "zone-boundary point k = (1, 0, 0)", "least_direct_gap_eV": 2.0, "band_gap_with_spin_orbit_eV": null}, "ground_state": {"method": "r²SCAN", "program": "dft", "energy_above_hull_meV_per_atom": 42, "band_gap_eV": 0.49, "band_gap_with_spin_orbit_eV": 0.47, "magnetic_order": "ferromagnetic", "kind_of_order_is_decided_in_this_method": false}, "notes_on_the_results": {"notes": ["Both edges belong to the majority spin.", "The conduction bands are as low at Γ, to within 0.01 eV.", "HSE06 with spin–orbit coupling isn't set up here for magnets. The change that the coupling makes in r²SCAN would leave a gap of 1.98 eV, but what it does to this partly filled shell there needn't hold in HSE06.", "The remaining notes are on the crystal's structure and ground state.", "The crystal's relaxation moved far from the starting structure.", "The magnetic order is undecided, since the lowest states are too close to rank with confidence."]}, "run_times": {"this_property": ["HSE06 single point with band energies (12 atoms, 30 k-points, bands at 4 k-points, spin-polarised): 53 s on 16 vCPUs (Intel Xeon)."]}}